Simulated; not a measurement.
{"formula": "Ca2MgAuN", "space_group": "P4/mmm", "property": "Bader charges", "method": {"name": "r²SCAN, with Bader's analysis of the density", "program": "our DFT code", "known_error": "In our tests on over 100 crystals, our DFT code's and VASP's mean charges of an element differed by 0.01 e in the median, and by about 0.3 e at most, in perchlorates, where our DFT code's match a calculation with all the electrons."}, "notes": ["A Bader charge is not an oxidation state: in a salt it's usually smaller, and in an alloy it also counts how the atoms share the space.", "Our own script averages the atoms' charges, and gives any maximum of the density on a bond between two like atoms of a non-metal or metalloid to those atoms.", "Electrons between the atoms, as in an electride, count as an atom's unless the density has a maximum there.", "The values leave out spin–orbit coupling."], "values": {"mean_charges_e": {"Ca": 1.38, "Mg": 1.52, "Au": -2.05, "N": -2.23}, "mean_basin_volumes_Å3": {"Ca": 13.6, "Mg": 7.6, "Au": 43.7, "N": 20.6}}, "structure": {"cell": {"a": 4.867, "c": 4.187}, "sites": [["Ca", "2e", 0, 0.5, 0.5], ["Mg", "1a", 0, 0, 0], ["Au", "1c", 0.5, 0.5, 0], ["N", "1b", 0, 0, 0.5]], "relaxed_in": "r²SCAN", "starting_structure": "a calculated one from the Alexandria database"}, "ground_state": {"method": "r²SCAN", "program": "our DFT code", "energy_above_hull_meV_per_atom": 87, "magnetic_order": "none"}, "notes_on_the_results": {"notes": ["The remaining notes are on the crystal's structure and ground state.", "Spin–orbit coupling takes the ground state's density of states at the Fermi level from 0.48 to 0.34 per eV per atom."]}, "run_times": {"this_property": ["Our DFT code, r²SCAN single point with Bader charges (5 atoms, 800 k-points): 9 s on 4 vCPUs (AMD EPYC)."]}}